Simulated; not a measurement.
{"property": "formation energy and charge levels of a defect in a 2D semiconductor or insulator", "host": "monolayer SnSe₂ (1T)", "formula": "SnSe2", "defect": "the atoms of CO on a site of Se", "symbol": "CO_Se", "series": ["Groups on a site of Se, in monolayer SnSe₂, with what is put in changing", "Monolayers with CO on the site of an anion, with the host changing"], "method": "Plane-wave PAW DFT in our DFT code, on a free-standing monolayer that repeats only in its plane, with no symmetry and no vibrations. r²SCAN+rVV10 made 75 rough relaxations in a cell of 36 sites at one k-point, from different sites, remade bonds, random moves and net spins, and from the lowest neutral shapes among 120 relaxations in a learned potential. The search had no starts from the learned potential PET-MAD. In 3,051 other cases its starts gave a neutral form over 0.1 eV (4% of a typical gap) below the other first starts' in 1.0%, and such a form of another defect in 2.4%. That test covered only neutral states. r²SCAN+rVV10 relaxed the lowest few at each charge in the main cell of 108 sites at Γ, and HSE06, which has no dispersion here, relaxed the lowest few of those, and each charge's shape at the next. r²SCAN+rVV10 also tried HSE06's lowest. rev-vdW-DF2 relaxed only r²SCAN+rVV10's lowest, or failing that HSE06's. Each of these three functionals has its own lattice, which is held. Forces were brought under 0.025 eV/Å. The charges from −2 to +2 were tried. The screened hybrid is a single point on HSE06's structure. It is r²SCAN with a share of exact exchange that follows the sheet's calculated screening, from 10% at short range to 100% at long range. Spin–orbit coupling is only in the values that name it, which are single points with any moment along the normal. Each listed charge's lowest state in the main cell was tested by our DFT code's search for lower electronic states. A charged cell is corrected to a lone defect by our own form of the dielectric-slab correction (after Komsa and others, Phys. Rev. X 4, 031044), with r²SCAN+rVV10's static polarisabilities and the far atoms' potentials.", "lab_check_and_known_error": "This kind missed its lab check for levels, sites and ionisation energies, and passed it for the type of doping. The levels were measured by tunnelling in Mo and W dichalcogenides on substrates, while these sheets are free, and are themselves uncertain by 0.1 to 0.35 eV. With spin–orbit shifts added, HSE06's one-electron levels missed 21 measured depths by 0.30 eV on average (14% of the gap, against a mark of 10%), mostly by being shallower, and ordered 87% of clearly different pairs rightly. Its charge transition levels missed 12 by 0.29 eV (15%), the screened hybrid's by 0.27 (14%), and both ordered only 55% rightly. HSE06 had the measured type of doping in 24 of 26 cases, and the site, shape or spin in 10 of 14, some of them measured on thicker crystals, and two hosts' ionisation energies missed by 3% on average. Before doubtful measurements were set aside those were 25 of 29, 10 of 15 and, for three hosts, 6%. No formation energy was checked against a measurement. In r²SCAN+rVV10, and mostly in Mo and W dichalcogenides, a cell about twice as large moved formation energies and levels by 0.02 eV on average (under 1% of the mean energy or gap), though a shallow carrier's can move by 0.2. In that functional VASP repeated 49 formation energies to 0.02 eV on average (0.7% of their mean size), and 99 levels to under 0.01 eV (0.3% of the gap). In 59 cases from across this kind, a search with three times the starts found an HSE06 state that was over 0.1 eV lower (4% of a typical gap) at 10 of 195 charges, by up to 0.85 eV, though at none in a Mo or W dichalcogenide.", "definitions": "A defect counts as named while its guests stay near their sites and no other atom leaves its own by most of a bond. Other defects of the same atoms, such as swaps, weren't searched in full. Charge transition levels are thermodynamic, between the lowest shapes and spins found at each charge, and include the weakly screened energy of charging a sheet in vacuum. Of the band gaps, only the screened hybrid's and G₀W₀'s have that energy too, so a level just beyond another method's edge (a negative depth) can be inside a free sheet's gap. The screened hybrid's depths can be a few tenths of an eV too large, as its gap is mostly wider than G₀W₀'s and lacks spin–orbit coupling. A substrate or a dielectric would narrow the gap, and make donors and acceptors shallower. A carrier spreads over the cell if its mean weight on the outer half of the atoms is over 60% of that on all. A charge that is only such a carrier isn't counted, and a method that doesn't hold a charge has no value for its levels. A defect that is positive at mid-gap acts as a donor, and one that is negative as an acceptor, while a neutral one may still be a deep trap. There two charges are given where a level lies within 0.1 eV, and a neutral defect's spread carrier counts as given up. The screening length is 2π times the in-plane polarisability. One-electron levels are Kohn–Sham eigenvalues above that method's valence band, aligned by the far atoms with no charge correction. They're among the ten bands on either side of the last filled one, less those that spread over the cell. Without spin or spin–orbit coupling each holds two electrons. HSE06's solid reservoirs have r²SCAN+rVV10's cells, which are scaled to its own minimum unless they hold layers, chains or molecules. In a limit that is rich in one of the host's elements, the monolayer sets the other's, and no further compound is considered. A method in which the monolayer is unstable against its elements has no such limits. Heights count from the bent sheet, and nearest atoms are in Å from the defect's middle, with z along the normal. Moments are Hirshfeld's. A small v is a vacancy.", "notes": ["At the charge +1 the atoms ended as another defect than HSE06's, or didn't settle, in rev-vdW-DF2, so those values are left out.", "At the charge -1, HSE06 didn't hold a further electron at the defect.", "In the screened hybrid the charge +2 isn't listed as stable, since it's the lowest only at Fermi levels where the perfect sheet itself traps carriers, or within 0.05 eV of those."], "host_values": {"lattice_constants_Å": {"HSE06": [3.823], "r²SCAN+rVV10": [3.815], "rev-vdW-DF2": [3.848]}, "bonds_in_HSE06_Å": {"Sn–Se": [2.7]}, "band_gap_eV": {"HSE06": 1.52, "screened hybrid": 2.36, "r²SCAN+rVV10": 1.1, "rev-vdW-DF2": 0.71, "r²SCAN+rVV10 with spin–orbit coupling": 1.08, "G₀W₀ from r²SCAN, on HSE06's structure": 2.19}, "valence_band_from_the_vacuum_eV": {"HSE06": -6.58, "screened hybrid": -7.05, "r²SCAN+rVV10": -6.34, "rev-vdW-DF2": -6.17, "r²SCAN+rVV10 with spin–orbit coupling": -6.29}, "static_screening_length_in_r²SCAN+rVV10_Å": 57.8, "carriers_trapped_by_the_perfect_sheet": {"about": "In the same cells and methods, the sheet with no defect was searched for a pair of holes or of electrons that traps itself, from joined atoms and broken bonds, and in HSE06 for a single carrier, from a few distortions. A positive depth means that they are lower trapped than in the band, and a negative one that the state is metastable. No barrier to trapping was calculated, and none of this was checked against a measurement.", "states": [{"carriers": "two holes", "structure_in_HSE06": "Of the host's atoms, these have drawn together: Se–Se from 3.82 to 2.39 Å. Of the host's atoms, these have drawn apart: Se–Sn from 2.70 to 3.85 Å (×2). The sheet bends by 0.2 Å across the cell.", "transition": "(+2/0)", "above_the_valence_band_eV": {"HSE06": -0.08, "screened hybrid": 0.24, "r²SCAN+rVV10": -0.44}}]}, "formation_energy_eV_per_formula_unit": {"HSE06": -1.22, "r²SCAN+rVV10": -1.11, "rev-vdW-DF2": -0.81}}, "formation_energy_when_neutral_eV": {"from graphite, O₂ gas and solid Se (P3_121)": {"HSE06": 0.59, "r²SCAN+rVV10": 0.4, "rev-vdW-DF2": -0.05}, "on the two limits": "They are lower bounds, since a guest's own compounds with the host's elements may form first, which can raise them by several eV.", "Sn-rich, with C from graphite and O from O₂ gas": {"HSE06": -0.02, "r²SCAN+rVV10": -0.16, "rev-vdW-DF2": -0.46}, "Se-rich, with C from graphite and O from O₂ gas": {"HSE06": 0.59, "r²SCAN+rVV10": 0.4, "rev-vdW-DF2": -0.05}}, "charge_with_the_Fermi_level_at_mid_gap": {"HSE06": "+1 or 0", "screened hybrid": "+1 or 0", "r²SCAN+rVV10": "+1 or 0"}, "charges_stable_within_the_gap": {"HSE06": [1, 0], "screened hybrid": [1, 0]}, "charge_transition_levels": [{"transition": "(+2/+1)", "caution": "Some of these results are doubtful; see the notes after them.", "from_the_vacuum_eV": {"HSE06": -6.69, "screened hybrid": -6.85, "r²SCAN+rVV10": -6.9, "r²SCAN+rVV10 with spin–orbit coupling": -6.89}, "above_the_valence_band_eV": {"HSE06": -0.11, "screened hybrid": 0.2, "r²SCAN+rVV10": -0.56, "r²SCAN+rVV10 with spin–orbit coupling": -0.6}, "below_the_conduction_band_eV": {"HSE06": 1.63, "screened hybrid": 2.16, "r²SCAN+rVV10": 1.67, "r²SCAN+rVV10 with spin–orbit coupling": 1.67}, "notes_on_the_results": {"caution": ["In HSE06 and the screened hybrid the perfect sheet's own level for trapped holes is deeper than this one or within 0.2 eV of it, so in this step the defect holds them little better, if at all. At the charge +2 the same atoms were 0.8 eV lower as another defect, in HSE06, which isn't counted."]}}, {"transition": "(+1/0)", "from_the_vacuum_eV": {"HSE06": -5.82, "screened hybrid": -5.89, "r²SCAN+rVV10": -5.88, "r²SCAN+rVV10 with spin–orbit coupling": -5.87}, "above_the_valence_band_eV": {"HSE06": 0.75, "screened hybrid": 1.15, "r²SCAN+rVV10": 0.45, "r²SCAN+rVV10 with spin–orbit coupling": 0.42}, "below_the_conduction_band_eV": {"HSE06": 0.77, "screened hybrid": 1.21, "r²SCAN+rVV10": 0.65, "r²SCAN+rVV10 with spin–orbit coupling": 0.65}}, {"transition": "(0/-2)", "from_the_vacuum_eV": {"HSE06": -4.58, "screened hybrid": -4.64, "r²SCAN+rVV10": -4.72, "rev-vdW-DF2": -4.93, "r²SCAN+rVV10 with spin–orbit coupling": -4.71}, "above_the_valence_band_eV": {"HSE06": 2.0, "screened hybrid": 2.41, "r²SCAN+rVV10": 1.62, "rev-vdW-DF2": 1.24, "r²SCAN+rVV10 with spin–orbit coupling": 1.59}, "below_the_conduction_band_eV": {"HSE06": -0.48, "screened hybrid": -0.05, "r²SCAN+rVV10": -0.52, "rev-vdW-DF2": -0.53, "r²SCAN+rVV10 with spin–orbit coupling": -0.51}}], "agreement_of_the_methods": "HSE06, r²SCAN+rVV10 and rev-vdW-DF2 disagree on the sign of the formation energy from the elements, and span 0.64 eV, or 108% of the largest. HSE06, screened hybrid and r²SCAN+rVV10 agree on its charge at mid-gap, though a level lies close to there. From the vacuum, the 3 functionals' (+2/+1) levels span 0.21 eV, or 14% of HSE06's gap. From the vacuum, the 3 functionals' (+1/0) levels span 0.07 eV, or 5% of HSE06's gap. From the vacuum, the 4 functionals' (0/-2) levels span 0.35 eV, or 23% of HSE06's gap.", "states": [{"charge": 2, "method": "HSE06", "net_spin_μB": 0, "structure": "One C lies 0.01 Å beyond the sheet's outer plane of atoms, with 1 O at 1.18 Å, 1 Se at 2.00 Å and 1 Sn at 2.21 Å. One O lies 0.72 Å outwards and 1.27 Å sideways from a site of Se, with 1 C at 1.18 Å. From it, that site's other neighbours are 3 Sn at 3.06, 3.58 and 4.49 Å. Of the host's atoms, these have drawn apart: Se–Sn from 2.70 to 3.48 Å. The sheet bends by 0.2 Å across the cell.", "Bader_charges_e": ["C +0.73", "O -1.17"], "one_electron_levels_in_the_gap_eV": {"HSE06": [], "r²SCAN+rVV10 with spin–orbit coupling": []}, "charge_correction_eV": 2.18, "nearest_atoms": ["C 1.00 0.20 1.54", "O 0.13 -0.21 2.22", "Se 2.92 -0.23 1.90", "Sn 0.77 1.36 -0.33", "Sn -1.07 -2.49 -0.27", "Sn -3.29 1.26 -0.30", "Se 0.75 3.45 1.48", "Se 0.75 -3.38 1.48", "Se 0.83 -1.15 -1.52", "Sn 2.75 -2.33 0.02", "Se -2.93 -3.24 1.45", "Se -3.00 3.24 1.42", "Se -4.88 0.06 1.46", "Se -2.94 -1.04 -1.57", "Se -1.20 2.25 -1.69", "Sn 4.66 1.12 0.12", "Se 2.81 2.20 -1.57"]}, {"charge": 1, "method": "HSE06", "net_spin_μB": 1, "structure": "One C lies 0.39 Å sideways from a site of Se, with 1 O at 1.13 Å. From it, that site's other neighbours are 3 Sn at 2.64 (×2) and 3.45 Å. One O lies 1.06 Å outwards from a site of Se, with 1 C at 1.13 Å.", "largest_moments_μB": ["C 0.11", "Sn 0.10", "Sn 0.10", "O 0.10", "Se 0.08", "Se 0.08", "Se 0.07"], "Bader_charges_e": ["C +0.92", "O -1.15"], "one_electron_levels_in_the_gap_eV": {"HSE06": ["0.76: up, filled, 57% on Se, 22% on Sn, 14% on C, 7% on O", "1.36: down, empty, 62% on Se, 29% on Sn, 6% on C"], "r²SCAN+rVV10 with spin–orbit coupling": ["0.52: filled", "0.86: empty"]}, "charge_correction_eV": 0.55, "nearest_atoms": ["C 0.15 -0.09 1.48", "O -0.15 0.09 2.56", "Sn -0.14 -2.21 -0.06", "Sn 1.85 1.23 -0.06", "Sn -2.34 1.35 -0.41", "Se 1.76 -3.23 1.59", "Se 3.67 0.09 1.59", "Se 1.76 -1.02 -1.53", "Se -2.12 3.31 1.40", "Se -3.93 0.18 1.40", "Se 1.69 3.40 1.54", "Se -2.10 -3.17 1.55", "Se -2.06 -0.99 -1.60", "Se -0.17 2.27 -1.60"], "next_states_found": [{"higher_by_eV": {"HSE06": 0.73}, "net_spin_μB": 1, "structure": "One C lies 0.02 Å beyond the sheet's outer plane of atoms, with 1 O at 1.18 Å, 1 Se at 2.00 Å and 1 Sn at 2.21 Å. One O lies 0.74 Å outwards and 1.27 Å sideways from a site of Se, with 1 C at 1.18 Å. From it, that site's other neighbours are 3 Sn at 3.06, 3.62 and 4.48 Å. Of the host's atoms, these have drawn apart: Se–Sn from 2.70 to 3.48 Å. The sheet bends by 0.2 Å across the cell."}]}, {"charge": 0, "method": "HSE06", "net_spin_μB": 0, "structure": "One C lies 0.23 Å inwards and 0.41 Å sideways from a site of Se, with 1 O at 1.16 Å and 2 Sn at 2.40 Å. From it, that site's other neighbours are 1 Sn at 3.41 Å. One O lies 0.80 Å outwards and 0.14 Å sideways from a site of Se, with 1 C at 1.16 Å. The sheet bends by 0.1 Å across the cell.", "Bader_charges_e": ["C +0.74", "O -1.16"], "one_electron_levels_in_the_gap_eV": {"HSE06": ["0.68: filled, 59% on Se, 20% on Sn, 12% on C, 9% on O"], "r²SCAN+rVV10 with spin–orbit coupling": ["0.56 (×2): filled"]}, "nearest_atoms": ["C 0.24 -0.14 1.30", "O -0.24 0.14 2.31", "Sn -0.03 -2.16 0.04", "Sn 1.86 1.11 0.04", "Sn -2.28 1.32 -0.47", "Se 1.90 -1.10 -1.55", "Se 1.90 -3.30 1.64", "Se 3.81 0.01 1.64", "Se -3.88 0.17 1.37", "Se -2.08 3.28 1.37", "Se -2.02 -1.02 -1.63", "Se -0.13 2.26 -1.63", "Se -2.08 -3.20 1.58", "Se 1.73 3.40 1.58"], "next_states_found": [{"higher_by_eV": {"HSE06": 0.41}, "net_spin_μB": 2, "structure": "One C lies 0.40 Å sideways from a site of Se, with 1 O at 1.14 Å. From it, that site's other neighbours are 3 Sn at 2.65 (×2) and 3.45 Å. One O lies 1.08 Å outwards and 0.06 Å sideways from a site of Se, with 1 C at 1.14 Å."}]}, {"charge": -2, "method": "HSE06", "net_spin_μB": 0, "structure": "One C lies 0.37 Å inwards from a site of Se, with 1 O at 1.17 Å and 3 Sn at 2.50 Å. One O lies 0.80 Å outwards from a site of Se, with 1 C at 1.17 Å.", "Bader_charges_e": ["C +0.66", "O -1.18"], "one_electron_levels_in_the_gap_eV": {"HSE06": ["0.97 (×2): filled, 62% on Se, 24% on Sn, 8% on C, 7% on O"], "r²SCAN+rVV10 with spin–orbit coupling": ["0.77 (×2): filled", "0.82 (×2): filled"]}, "charge_correction_eV": 2.21, "nearest_atoms": ["C 0.00 0.00 1.12", "O 0.00 0.00 2.28", "Sn 0.01 -2.15 -0.15", "Sn -1.86 1.09 -0.16", "Sn 1.88 1.09 -0.15", "Se -2.03 -1.17 -1.73", "Se 2.05 -1.17 -1.73", "Se 0.01 2.37 -1.74", "Se 1.99 -3.31 1.55", "Se -1.97 -3.31 1.55", "Se -3.86 -0.05 1.55", "Se -1.87 3.39 1.55", "Se 3.89 -0.05 1.55", "Se 1.90 3.39 1.55"]}], "run_times": ["r²SCAN+rVV10 single point in our DFT code (36 atoms): 18 s on 4 vCPUs (AMD EPYC).", "r²SCAN+rVV10 rough relaxations of the search, up to eight in turn, in our DFT code, 16 runs (37 atoms): 62 to 1,188 s each on 4 vCPUs (AMD EPYC 9755).", "relaxations with a learned potential, and not DFT (37 atoms): 4 s on one shared H100.", "r²SCAN+rVV10 single point in our DFT code, 6 runs (108 to 109 atoms): 64 to 338 s each on 16 vCPUs (AMD EPYC, AMD EPYC 9755, Intel Xeon 6975P-C).", "r²SCAN+rVV10 relaxation in our DFT code, 8 runs (109 atoms): 319 to 908 s each on 16 vCPUs (AMD EPYC 9755, Intel Xeon 6975P-C, Intel Xeon Platinum 8488C).", "HSE06 single point in our DFT code (108 atoms): 17 s on one H200.", "HSE06 relaxation in our DFT code, 12 runs (109 atoms): 19 to 64 s each on one H100.", "HSE06 search for a lower electronic state in our DFT code, 4 runs (109 atoms): 51 to 73 s each on one H100.", "r²SCAN+rVV10 search for a lower electronic state in our DFT code, 3 runs (109 atoms): 431 to 710 s each on 16 vCPUs (AMD EPYC 9755).", "screened hybrid single point in our DFT code (108 atoms): 58 s on one H200.", "screened hybrid single point with a search for a lower electronic state in our DFT code, 4 runs (109 atoms): 75 to 169 s each on one H100.", "rev-vdW-DF2 single point in our DFT code (108 atoms): 41 s on 16 vCPUs (AMD EPYC).", "rev-vdW-DF2 relaxation with a search for a lower electronic state in our DFT code, 4 runs (109 atoms): 288 to 1,236 s each on 16 vCPUs (AMD EPYC 9755).", "r²SCAN+rVV10 spin–orbit single point in our DFT code (108 atoms): 20 s on one H200.", "r²SCAN+rVV10 spin–orbit single point with a search for a lower electronic state in our DFT code, 4 runs (109 atoms): 17 to 54 s each on one H100.", "r²SCAN+rVV10 search for a lower electronic state in our DFT code, in which at least one calculation stopped for want of memory (109 atoms): 313 s on 16 vCPUs (AMD EPYC 9755).", "r²SCAN+rVV10 search for a lower electronic state in our DFT code (109 atoms): 16 s on one H100."]}